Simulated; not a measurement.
{"formula": "La3Cu2Zn3", "space_group": "Cmcm", "property": "plasma frequency and Fermi velocity", "method": {"name": "r²SCAN", "program": "The DFT code and BoltzTraP2 26.3.1", "known_error": "In our tests on 28 metals, its plasma frequencies missed the measured ones by 13% in the median and were mostly too high, most of all in the magnets Fe and FeSn, at 1.7 and 2.6 times the measured."}, "notes": ["BoltzTraP2 interpolated the bands from 840 irreducible k-points. The sums over the Fermi surface are at 300 K, without spin–orbit coupling. The plasma frequency is Drude's, unscreened. All electrons are taken to have one mean free path λ, which isn't calculated. Correlations that make electrons heavier are left out."], "structure": {"cell": {"a": 4.596, "b": 10.084, "c": 15.369}, "sites": [["La", "4c", 0, 0.0974, 0.25], ["La", "8f", 0, 0.4049, 0.1044], ["Cu", "8f", 0, 0.2984, 0.5982], ["Zn", "4c", 0, 0.7974, 0.25], ["Zn", "8f", 0, 0.1207, 0.0377]], "relaxed_in": "r²SCAN", "starting_structure": "a calculated one from the Alexandria database"}, "values": {"plasma_frequency_eV": 2.92, "rms_fermi_velocity_1e5_m_per_s": 3.25, "resistivity_times_mean_free_path_1e-16_ohm_m2": 20.1, "lowest_plasma_frequency_eV": 2.32, "highest_plasma_frequency_eV": 3.21, "resistivity_times_mean_free_path_along_best_axis_1e-16_ohm_m2": 16.6, "resistivity_times_mean_free_path_along_worst_axis_1e-16_ohm_m2": 29.1}, "ground_state": {"method": "r²SCAN", "program": "dft", "energy_above_hull_meV_per_atom": 15, "magnetic_order": "none"}, "notes_on_the_results": {"notes": ["The plasma frequency is 3.21 eV along a, 3.15 along c and 2.32 along b, with a root mean square of 2.92. On their own k-mesh, these sums have 0.69 states per eV and atom at the Fermi level.", "The resistivity times λ is 16.6 × 10⁻¹⁶ Ω m² along a, 18.4 along c and 29.1 along b, with a harmonic mean of 20.1."]}, "run_times": {"this_property": ["r²SCAN single point with band energies, 7 runs (16 atoms, 160 k-points): from 21 s (bands at 50 k-points) to 87 s (bands at 840 k-points) on 16 vCPUs (AMD EPYC), summing to 7.5 min.", "BoltzTraP2, band interpolation and Boltzmann transport, 4 runs (16 atoms, 10 bands): from 3 s (50 irreducible k-points) to 7 s (840 irreducible k-points) on 4 vCPUs (AMD EPYC), summing to 17 s.", "Together these used 2.0 vCPU-hours."]}}